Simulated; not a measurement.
{"formula": "YCo6Si4", "space_group": "P-6m2", "property": "electric field gradients and quadrupole couplings", "method": {"name": "r²SCAN", "program": "dft", "known_error": "In our tests on 74 crystals, none a known magnet or with a U, 83 quadrupole couplings lay typically 10% from the measured ones, but small ones can be far off, and in four salts with nearly degenerate d orbitals Fe's Mössbauer splittings were mostly 1.6 to 3 times too large."}, "notes": ["The gradients are for atoms at rest. Vzz is the tensor's principal value of largest size. A coupling is the size of eQVzz/h, for the isotope's tabulated quadrupole moment Q (Stone, IAEA, INDC(NDS)-0833, 2021). A site's number counts its element's sites in the structure's order.", "The gradients are those of the magnetic state, whose order, uneven filling of the orbitals or slight distortion can give a site a gradient or an asymmetry that the structure's symmetry forbids. Where it makes a site's atoms differ, the largest is given. An NQR line leaves out the hyperfine field of that order, which would split it.", "The remaining notes are on the crystal's structure and ground state.", "r²SCAN puts the magnetic metals Cr, Fe and Co too low in energy beside many of their compounds, so one that has been made can seem unstable, most of all where that element is among its competing phases.", "r²SCAN can give a metal moments that are too large, or that the real one lacks, and can choose the wrong order."], "caution": "Some of these results are doubtful; see the notes after them.", "values": {"sites": {"Y": {"Vzz_1e21_V_per_m2": -4.86, "asymmetry": 0.02}, "Co1": {"Vzz_1e21_V_per_m2": 3.0, "asymmetry": 0.25, "Vzz_axis": "at right angles to c", "isotope": "59Co", "quadrupole_coupling_size_MHz": 30.5, "highest_NQR_line_MHz": 6.48}, "Co2": {"Vzz_1e21_V_per_m2": -1.71, "asymmetry": 0.86, "Vzz_axis": "at right angles to c", "isotope": "59Co", "quadrupole_coupling_size_MHz": 17.4, "highest_NQR_line_MHz": 3.43}, "Si1": {"Vzz_1e21_V_per_m2": -0.52, "asymmetry": 0.01}, "Si2": {"Vzz_1e21_V_per_m2": 3.14, "asymmetry": 0.16}}}, "structure": {"cell": {"a": 6.534, "c": 3.596}, "sites": [["Y", "1a", 0, 0, 0], ["Co", "3j", 0.5336, 0.4664, 0], ["Co", "3k", 0.2058, 0.7942, 0.5], ["Si", "1c", "1/3", "2/3", 0], ["Si", "3k", 0.8, 0.2, 0.5]], "relaxed_in": "r²SCAN", "starting_structure": "a calculated one from the Alexandria database"}, "ground_state": {"method": "r²SCAN", "program": "dft", "energy_above_hull_meV_per_atom": 10, "magnetic_order": "antiferromagnetic"}, "notes_on_the_results": {"notes": ["By Löwdin's projections, Co1's d orbitals hold 8.02 electrons, and dxy + dx²−y² − (dxz + dyz)/2 − dz² is +0.06, with z along the axis of Vzz; Co2's d orbitals hold 7.98 electrons, and dxy + dx²−y² − (dxz + dyz)/2 − dz² is +0.01, with z along the axis of Vzz. These counts move charge from anions to cations, so they compare only between sites with like neighbours, and to about 0.03 electron. A positive imbalance makes Vzz more positive, but uneven p orbitals, which aren't counted, often outweigh it.", "At Y, Si1 and Si2, a coarser mesh of k-points may change the gradient by up to a quarter, or by 0.04 × 10²¹ V/m² where it is small.", "Where the asymmetry is near 1, Vzz's sign and axis say little."]}, "run_times": {"this_property": ["r²SCAN single point with electric field gradients, 2 runs (22 atoms, spin-polarised): 1.8 min (360 k-points) and 4.2 min (672 k-points) on 16 vCPUs (AMD EPYC).", "r²SCAN single point (22 atoms, 448 k-points, spin-polarised): 3.8 min on 16 vCPUs (AMD EPYC).", "Together these used 2.6 vCPU-hours."]}}